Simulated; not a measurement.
{"formula": "C6H7BrO4", "space_group": "P-1", "property": "relaxed structure and formation energy", "method": {"name": "r²SCAN+rVV10", "program": "dft", "known_error": "On molecular and organic crystals with hydrogen in our tests, none with a Hubbard U, it put 14 formation energies 0.1 eV per atom below their measured enthalpies, and made volumes 5% too small, on average. Its competing phases and elements may have used any of our builds. Put on one zero, their energies agreed within 0.13 meV per atom in nine of ten, but about one magnetic run in fifty ended in another state."}, "notes": ["The hull is built from a list of measured and predicted phases of these elements, in the same method. Most of those were relaxed by a learned potential and then loosely by DFT, which in a few left the potential's cell as it was.", "The formation energy leaves out zero-point energy, which matters with so much hydrogen.", "The cohesive energy is relative to free atoms, and not to free molecules.", "An organic compound can lie far above the hull and still keep, since its bonds change only over high barriers.", "The groups are judged by their atoms' distances, and leave out bonds to metals.", "A label such as C1 counts that element's sites, in the structure's order.", "The formation energy is relative to graphite, H₂ molecules, O₂ molecules and solid Br₂.", "In a crystal of molecules, the gap in r²SCAN+rVV10 was typically 35 to 45% narrower than by G₀W₀ in our tests."], "structure": {"cell": {"a": 5.929, "b": 6.199, "c": 11.453, "alpha": 81.48, "beta": 88.43, "gamma": 62.07}, "sites": [["C", "2i", 0.1092, 0.4292, 0.2226], ["C", "2i", 0.142, 0.3112, 0.6803], ["C", "2i", 0.1487, 0.3464, 0.8126], ["C", "2i", 0.1455, 0.1489, 0.9057], ["C", "2i", 0.1576, 0.0742, 0.6546], ["C", "2i", 0.3061, 0.3952, 0.602], ["H", "2i", -0.0076, 0.108, 0.8844], ["H", "2i", 0.0101, 0.0398, 0.699], ["H", "2i", 0.1132, 0.2126, 0.9913], ["H", "2i", 0.1328, 0.0843, 0.5598], ["H", "2i", 0.3276, 0.9807, 0.9107], ["H", "2i", 0.3448, 0.922, 0.6851], ["H", "2i", 0.3778, 0.7154, 0.4716], ["O", "2i", 0.123, 0.4814, 0.3324], ["O", "2i", 0.2292, 0.6134, 0.562], ["O", "2i", 0.2631, 0.2605, 0.1781], ["O", "2i", 0.4725, 0.7849, 0.4165], ["Br", "2i", 0.3995, 0.443, 0.8593]], "relaxed_in": "r²SCAN+rVV10", "before_relaxation": {"source": "a measured one from the Crystallography Open Database", "space_group": "P-1", "cell": {"a": 6.082, "b": 6.329, "c": 11.666, "alpha": 81.38, "beta": 88.41, "gamma": 62}, "sites": [["C", "2i", 0.0949, 0.4424, 0.2202], ["C", "2i", 0.1527, 0.3104, 0.6818], ["C", "2i", 0.1608, 0.3423, 0.8114], ["C", "2i", 0.1647, 0.1437, 0.9039], ["C", "2i", 0.1697, 0.0788, 0.6544], ["C", "2i", 0.3097, 0.398, 0.6034], ["H", "2i", 0.028, 0.1105, 0.8869], ["H", "2i", 0.0389, 0.0505, 0.6933], ["H", "2i", 0.1445, 0.1963, 0.9801], ["H", "2i", 0.1479, 0.0911, 0.5703], ["H", "2i", 0.3241, 0.9962, 0.9044], ["H", "2i", 0.3335, 0.9437, 0.6817], ["H", "2i", 0.3873, 0.724, 0.4517], ["O", "2i", 0.1077, 0.4876, 0.3297], ["O", "2i", 0.2307, 0.6089, 0.5611], ["O", "2i", 0.2477, 0.2847, 0.1746], ["O", "2i", 0.4705, 0.7795, 0.4113], ["Br", "2i", 0.3996, 0.4425, 0.8556]]}}, "values": {"formation_energy_eV_per_atom": -0.482, "energy_above_hull_meV_per_atom": 231, "cohesive_energy_eV_per_atom": 4.68, "band_gap_eV": 4.55, "gap_is_direct": false, "least_direct_gap_eV": 4.61, "density_g_per_cm3": 2.02, "volume_Å3_per_atom": 10.21, "magnetic_order": "none", "covalent_groups_of_non_metals_per_formula_unit": {"C6H7BrO4": 1}, "dimensions_of_bonding": 0, "is_polar": false, "nearest_neighbours_Å": {"H–O": 1.01, "C–H": 1.09, "C–O": 1.19, "C–C": 1.5, "C–Br": 1.96}, "neighbours": {"C1": "2 O at 1.19 and 1.36 Å (128° apart) and 1 C at 1.52 Å", "C2": "1 O at 1.49 Å and 3 C (1 at 1.50, 1 at 1.52 and 1 at 1.57 Å)", "C3": "3 C (1 at 1.51, 1 at 1.52 and 1 at 1.57 Å) and 1 Br at 1.96 Å", "C4 and C5": "3 H at 1.09 Å and 1 C at 1.50 to 1.51 Å", "C6": "2 O at 1.22 and 1.30 Å (125° apart) and 1 C at 1.52 Å", "H1, H2, H3, H4, H5 and H6": "1 C at 1.09 Å", "H7": "1 O at 1.01 Å, facing 1 O at 1.59 Å (O–H···O 178°)", "O1": "2 C at 1.36 and 1.49 Å (93° apart)", "O2 and O3": "1 C at 1.19 to 1.22 Å", "O4": "1 H at 1.01 Å and 1 C at 1.30 Å", "Br": "1 C at 1.96 Å"}, "lowest_mixture_of_other_formulas": [{"formula": "(H3O)Br·2H2O", "space_group": "Cc", "share_of_atoms": 0.611, "formation_energy_eV_per_atom": -0.978, "structure_is_from": "the Materials Project"}, {"formula": "C", "share_of_atoms": 0.306}, {"formula": "CO2", "space_group": "Pa-3", "share_of_atoms": 0.083, "formation_energy_eV_per_atom": -1.384, "structure_is_from": "the Materials Project"}], "energy_above_that_mixture_meV_per_atom": 231}, "measured": ["Measured at 170 K: a = 6.082 Å, b = 6.329 Å, c = 11.666 Å, α = 81.38°, β = 88.41° and γ = 62.00° (Robinson et al., Chemical Communications, 2001; COD 7114917). The relaxed volume is 6.2% smaller. In the measured cell, the relaxed fractional coordinates put every atom but H within 0.14 Å of its measured place, and every H within 0.25 Å. A measured place of H is often rough, above all where it was found with X-rays, which hardly see H and put it too near the atom that it is bonded to.", "Measured: volume 10.88 Å³/atom (170 K, diffraction)."], "notes_on_the_results": {"notes": ["DFT reaches this structure both by itself and after a learned potential has taken the relaxation's first steps. No distortion of lower symmetry was looked for, except any that an order of spins or orbitals brings, so the crystal may be unstable against one.", "Its volume ends 6% smaller than in the measured structure from which it began. The calculation leaves out thermal and zero-point expansion.", "The strongest bonds, judged by their lengths, form separate C₆H₇O₄Br groups, and the shortest contact between those is H–O at 1.59 Å. Between atoms other than H it is O–O at 2.60 Å.", "Another structure of this formula, a measured one (COD 1515925) in space group P2_1, made of separate C₆H₇O₄Br molecules whose atoms are bonded differently, lies 7 meV per atom above the crystal.", "The relaxed crystal is itself among the listed phases, and the Materials Project or the COD lists a sample in its space group.", "No moments survive from a start with parallel spins.", "The band gap is indirect, from a point near k = (0.29, 0.02, 0.11) to the zone-boundary point k = (0, 0.5, 0). The least direct gap lies at the zone-boundary point k = (0, 0.5, 0). Here k is in the reciprocal axes of the conventional cell."]}, "run_times": {"relaxation_and_ground_state": ["The learned potential PET-MAD, first guess at the structure, which DFT may not use (36 atoms): 24 s on 4 vCPUs (AMD EPYC).", "r²SCAN+rVV10 single point, 2 runs (36 atoms, spin-polarised): 6 s (24 k-points) and 7 s (30 k-points) on 16 vCPUs (AMD EPYC).", "r²SCAN+rVV10 relaxation, 4 runs (36 atoms): from 14 s (24 k-points, 6 steps) to 25 s (24 k-points, 14 steps) on 16 vCPUs (AMD EPYC), summing to 71 s.", "r²SCAN+rVV10 single point with band energies, 3 runs (36 atoms, 32 k-points): from 9 s (bands at 38 k-points) to 21 s (bands at 45 k-points) on 16 vCPUs, summing to 43 s.", "Together these used 35 vCPU-minutes."]}}